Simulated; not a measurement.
{"formula": "InGeTe3", "space_group": "P-31m", "property": "band gap", "method": {"name": "HSE06, without phonons or spin–orbit coupling, but for the values that name the coupling", "program": "dft", "known_error": "In our tests on 150 semiconductors to which it gave 1 to 4 eV, HSE06 missed the measured gap by 0.3 eV on average, and was up to about 1 eV too narrow in ionic ones."}, "notes": ["The change that spin–orbit coupling makes to the gap is from HSE06 made self-consistent with it.", "In our tests on 16 gaps under 4 eV, HSE06 with the coupling was 0.2 eV narrower than measured on average, and it can be 1 eV narrower in an ionic crystal."], "structure": {"cell": {"a": 7.145, "c": 7.215}, "sites": [["In", "2c", "1/3", "2/3", 0], ["Ge", "2e", 0, 0, 0.1667], ["Te", "6k", 0.3468, 0, 0.2639]], "relaxed_in": "r²SCAN+rVV10", "starting_structure": "a calculated one, made by putting other elements into a structure from the Materials Project or the Crystallography Open Database and relaxing it with the learned potential PET-OMat"}, "values": {"band_gap_eV": 1.05, "gap_type": "indirect", "valence_top_at": "A", "conduction_bottom_at": "Γ", "least_direct_gap_eV": 1.3, "least_direct_gap_at": "Γ", "band_gap_with_spin_orbit_eV": 0.77, "least_direct_gap_with_spin_orbit_eV": 1.0}, "ground_state": {"method": "r²SCAN+rVV10", "program": "dft", "energy_above_hull_meV_per_atom": 0, "band_gap_eV": 0.73, "band_gap_with_spin_orbit_eV": 0.49, "magnetic_order": "none"}, "run_times": {"this_property": ["HSE06 single point with band energies, 2 runs (10 atoms): 16 s (12 k-points, bands at 1 k-point) and 89 s (4×4×4 k-mesh, bands at 6 k-points) on 16 vCPUs (AMD EPYC).", "HSE06+SOC single point with band energies (10 atoms, 12 k-points, bands at 1 k-point): 98 s on 16 vCPUs (AMD EPYC).", "Together these used 54 vCPU-minutes."]}}